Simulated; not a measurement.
{"formula": "SrPt2P2", "space_group": "P4/nmm", "property": "relaxed structure and formation energy", "method": {"name": "r²SCAN", "program": "our DFT code", "known_error": "On compounds other than oxides and halides in our tests, it missed measured formation enthalpies by 0.06 eV per atom and volumes by 1.6% on average. Its competing phases and elements may have used any of our builds. Put on one zero, their energies agreed within 0.13 meV per atom in nine of ten, but about one magnetic run in fifty ended in another state."}, "notes": ["The values with spin–orbit coupling rest on a further run, with no atom moved. All the others leave it out. In our tests on six compounds, our DFT code and VASP differed by 0.01 eV per atom on average in the coupling's effect on the formation energy.", "The hull is built from a list of measured and predicted phases of these elements, in the same method. Most of those were relaxed by a learned potential and then loosely by DFT, which in a few left the potential's cell as it was.", "In our tests the cohesive energies of 22 transition metals missed by 0.4 eV per atom on average, and a compound carries its elements' errors in proportion.", "The states at the Fermi level are averaged over about 0.1 eV.", "A label such as Pt1 counts that element's sites, in the structure's order.", "The formation energy is relative to fcc Sr (ferromagnetic in r²SCAN, unlike the real metal; the moments lower that metal by about 8 meV per Sr atom), fcc Pt and black P (measured enthalpies usually start from red P or else from white P, which lies higher)."], "values": {"formation_energy_eV_per_atom": -0.912, "energy_above_hull_meV_per_atom": 139, "cohesive_energy_eV_per_atom": 4.9, "band_gap_eV": 0.0, "states_at_fermi_level_per_eV_per_atom": 0.66, "unenhanced_sommerfeld_coefficient_mJ_per_K2_per_mol_of_atoms": 1.55, "density_g_per_cm3": 9.93, "volume_Å3_per_atom": 18.06, "magnetic_order": "none", "formation_energy_with_spin_orbit_eV_per_atom": -0.9, "band_gap_with_spin_orbit_eV": 0.0, "states_at_fermi_level_with_spin_orbit_per_eV_per_atom": 0.61, "dimensions_of_bonding": 3, "is_polar": false, "nearest_neighbours_Å": {"Pt–P": 2.42, "Sr–P": 3.2}, "neighbours": {"Sr": "8 P (4 at 3.20 and 4 at 3.29 Å) and 8 Pt (4 at 3.28 and 4 at 3.32 Å) [1 more P at 3.72 Å]", "Pt1": "4 P at 2.51 Å and 4 Pt at 3.06 Å [PtP₄ tetrahedron, angles 105 to 119°]", "Pt2": "5 P (4 at 2.42 and 1 at 2.46 Å) [distorted PtP₅ square pyramid]", "P1": "4 Pt at 2.42 Å and 4 Sr at 3.20 Å", "P2": "5 Pt (1 at 2.46 and 4 at 2.51 Å) and 4 Sr at 3.29 Å"}, "lowest_mixture_of_other_formulas": [{"formula": "SrPt4P6", "space_group": "C2/c", "share_of_atoms": 0.44, "formation_energy_eV_per_atom": -0.93, "structure_is_from": "the Materials Project"}, {"formula": "SrPtP", "space_group": "P2_13", "share_of_atoms": 0.36, "formation_energy_eV_per_atom": -1.261, "structure_is_by_analogy": true}, {"formula": "SrPt3P", "space_group": "P4/nmm", "share_of_atoms": 0.2, "formation_energy_eV_per_atom": -0.937, "structure_is_from": "our own calculations"}], "energy_above_that_mixture_meV_per_atom": 139}, "structure": {"origin_choice": 2, "cell": {"a": 4.333, "c": 9.616}, "sites": [["Sr", "2c", 0.25, 0.25, 0.2556], ["Pt", "2a", 0.75, 0.25, 0], ["Pt", "2c", 0.25, 0.25, 0.6121], ["P", "2b", 0.75, 0.25, 0.5], ["P", "2c", 0.25, 0.25, 0.8683]], "relaxed_in": "r²SCAN", "before_relaxation": {"source": "a guess, made by putting other elements into a known structure and scaling its cell", "space_group": "P4/nmm", "origin_choice": 2, "cell": {"a": 4.305, "c": 9.711}, "sites": [["Sr", "2c", 0.25, 0.25, 0.2408], ["Pt", "2a", 0.75, 0.25, 0], ["Pt", "2c", 0.25, 0.25, 0.6263], ["P", "2b", 0.75, 0.25, 0.5], ["P", "2c", 0.25, 0.25, 0.8742]]}}, "notes_on_the_results": {"notes": ["DFT reaches this structure both by itself and after a learned potential has taken the relaxation's first steps. No distortion of lower symmetry was looked for, except any that an order of spins or orbitals brings, so the crystal may be unstable against one.", "Through its 8 P, Sr shares faces with 4 Sr and 5 Pt, edges with 4 Sr and 4 Pt, and corners with 4 Sr and 12 Pt. Through its 4 P, Pt1 shares edges with 4 Sr and 4 Pt, and corners with 8 Sr and 8 Pt (Pt–P–Pt 119 to 120°). Through its 5 P, Pt2 shares faces with 5 Sr, edges with 4 Pt, and corners with 4 Sr and 8 Pt (Pt–P–Pt 120 to 127°).", "Another structure of this formula, one built by analogy in space group Immm, lies 70 meV per atom above the crystal.", "No lower state came from starting with parallel or opposed spins."]}, "run_times": {"relaxation_and_ground_state": ["The learned potential PET-MAD, first guess at the structure, which DFT may not use (10 atoms): 13 s on 4 vCPUs (AMD EPYC).", "Our DFT code, r²SCAN single point, 11 runs (10 atoms): from 9 s (192 k-points, light settings) to 27 s (192 k-points, spin-polarised, light settings) on 4 vCPUs (AMD EPYC), summing to 2.5 min.", "Our DFT code, r²SCAN single point, 3 runs (20 atoms, spin-polarised, light settings): from 8 s (98 k-points) to 17 s (128 k-points) on 16 vCPUs (AMD EPYC), summing to 36 s.", "Our DFT code, r²SCAN relaxation, 2 runs (10 atoms): 14 s (100 k-points, 5 steps) and 19 s (196 k-points, 6 steps) on 4 vCPUs (AMD EPYC).", "Our DFT code, r²SCAN single point with band energies (10 atoms, 256 k-points, bands at 126 k-points): 7 s on 16 vCPUs (AMD EPYC).", "Our DFT code, r²SCAN single point with density of states (10 atoms, 147 k-points, 1,176-point k-mesh for the density of states): 14 s on 4 vCPUs (AMD EPYC).", "Our DFT code, r²SCAN+SOC single point with density of states (10 atoms, 147 k-points, 1,176-point k-mesh for the density of states): 23 s on 16 vCPUs (AMD EPYC).", "Together these used 32 vCPU-minutes."]}}